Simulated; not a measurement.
{"formula": "NaAg2NiCl6", "space_group": "P1", "property": "effective masses", "method": {"name": "r²SCAN+U without spin–orbit coupling or phonons, as the bare bands' conductivity masses, averaged over each edge's carriers at 300 K", "program": "The DFT code and BoltzTraP2 26.3.1", "known_error": "Our tests don't cover masses that fail their checks, or that are from a gap under 0.1 eV."}, "notes": ["These masses can depend strongly on the U, and with the same U two codes differed by a quarter in one of our tests. Real carriers in such a crystal may hop as small polarons, which are left out.", "The remaining notes are on the crystal's structure and ground state.", "In our tests on five chlorides and bromides, the gap in r²SCAN with a U was up to 1.5 eV too narrow.", "r²SCAN+U can choose the wrong magnetic order, or give one to a crystal that really has none."], "caution": "Some of these results are doubtful; see the notes after them.", "values": {"electron_mass_mₑ": null, "hole_mass_mₑ": null}, "structure": {"cell": {"a": 6.46, "b": 6.47, "c": 7.028, "alpha": 63.62, "beta": 64.89, "gamma": 62.3}, "sites": [["Na", "1a", 0, 0, 0], ["Ag", "1a", 0.1856, 0.187, 0.437], ["Ag", "1a", 0.694, 0.7074, 0.894], ["Ni", "1a", 0.5099, 0.5152, 0.4646], ["Cl", "1a", 0.1344, 0.7666, 0.6738], ["Cl", "1a", 0.3022, 0.5674, 0.2175], ["Cl", "1a", 0.4073, 0.1429, 0.6874], ["Cl", "1a", 0.5898, 0.8846, 0.2072], ["Cl", "1a", 0.7387, 0.4281, 0.7017], ["Cl", "1a", 0.8891, 0.2974, 0.2325]], "relaxed_in": "r²SCAN+U (U = 2.4 eV on Ni)", "starting_structure": "a calculated one from the Alexandria database"}, "ground_state": {"method": "r²SCAN+U", "program": "dft", "energy_above_hull_meV_per_atom": 40, "magnetic_order": "antiferromagnetic"}, "notes_on_the_results": {"notes": ["Carrier masses, by BoltzTraP2 on the DFT code's bands in r²SCAN+U without spin–orbit coupling, whose gap is 0.09 eV. They are averaged over the carriers in all of a band edge's valleys at 300 K, with one relaxation time. The figures in these notes are only a guide, and aren't given as values.", "Electrons: 3.92 mₑ at 11° from [110], 7.72 at 11° from the normal to the ab plane and 20.9 at 3° from [1−10], with a harmonic mean of 6.94. Their density-of-states mass, with all bands and valleys, is 7.42 mₑ. At the edge's own wavevector, the next band of its spin lies 2.32 eV higher. Among the states within 0.1 eV of the edge, that vertical distance falls to about 2.18 eV.", "Holes: 1.55 mₑ at 11° from [1−1−1], 3.87 at 14° from [11−1] and 5.37 at 11° from [1−11], with a harmonic mean of 2.75. Their density-of-states mass, with all bands and valleys, is 2.87 mₑ. At the edge's own wavevector, the next band of its spin lies 0.33 eV lower. Among the states within 0.1 eV of the edge, that vertical distance falls to about 0.09 eV.", "The magnetic cell is twice as large as the crystal's primitive cell. That folds the bands, so the next band can be the same one, brought from another wavevector.", "With a gap under 0.1 eV the masses are unsure, since a slight error in the levels could close it, or change a light mass greatly."]}, "run_times": {"this_property": ["r²SCAN+U single point with band energies, 6 runs (20 atoms, 240 k-points, spin-polarised): from 89 s (bands at 1 k-point) to 5.6 min (bands at 320 k-points) on 16 vCPUs (Intel Xeon), summing to 24 min.", "BoltzTraP2, band interpolation and Boltzmann transport (20 atoms, 8 bands, 586 irreducible k-points): 7 s on 4 vCPUs (Intel Xeon).", "Together these used 6.4 vCPU-hours."]}}